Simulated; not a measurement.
{"fragment": "AlCpI", "formula": "AlC5H5I", "abbreviations": {"Cp": "cyclopentadienyl, C5H5"}, "face": "RhAl(110)", "about": "Part of a network of reactions for the thermal atomic layer deposition of RhAl on itself. The slab was cut from the crystal at rev-vdW-DF2's lattice (a = 2.990 Å), and is 6.4 Å thick, with its lowest 50% of atoms held and Al and Rh outermost. In rev-vdW-DF2 it had the lowest surface energy of 8 endings of 5 low-index faces that aren't polar, each in its smallest cell, at chemical potentials midway between those of the film's equilibria with its two neighbouring solids. In rev-vdW-DF2's tests of this slab with Cl, CO and an adatom, a finer k-mesh than the energies' moved an energy of adsorption by up to 0.04 eV (2.3%), a wider cell (where the site was the same) by 0.009 eV (0.5%), and more held layers by 0.06 eV (3.7%), where the percentages are of those energies' mean size.", "method": "Plane-wave PAW DFT. rev-vdW-DF2 made the structures and vibrations, from starts that learned potentials proposed, and r²SCAN+rVV10, optB88-vdW and RPBE are single points on those structures. optB88-vdW is close kin to rev-vdW-DF2, so their agreement shows little, and RPBE has no dispersion, so it binds large fragments too weakly. A star marks what is adsorbed. Each fragment is alone in its cell on a clean face, where a film that grows is crowded and rough. Energies are electronic, with no zero-point energy unless they say so. The slab is Al32Rh32, with its lowest 32 atoms held, in a cell of 1.01 nm² by 25 Å, with a dipole correction. Its k-mesh is 2×2 shifted for structures and 3×3 for energies, which are extrapolated from a Gaussian smearing of 0.2 eV. Each energy had a search for lower electronic states. rev-vdW-DF2's also tested for a magnet, and the other methods have spin only where it found one. Free molecules and solids were relaxed in rev-vdW-DF2 too, in cells and meshes of their own, and each method has one cutoff for them and the slab. Atoms count as bonded within 1.22 times the sum of their covalent radii plus 0.1 Å, and hollows of different stacking aren't told apart. Wavenumbers are with the slab held still, so by the reduced mass the stretch of a bond to one of its atoms is too low, by up to about half where that atom is much the lighter.", "search": "The learned potential PET-MAD relaxed 112 starts, which were made by docking it at random sites. It then tried 96 changes to the lowest. Another learned potential relaxed 144 more starts. DFT relaxed 6 of the proposed structures. Its state came from none of those searches' starts, but from a second search or a saddle's descent.", "known_errors": ["Against 9 binding energies of H, O and small molecules on Ru, Rh and Ir, derived from measurements, the mean absolute error was 0.33 eV (29% of the mean size) in rev-vdW-DF2, 0.49 (43%) in r²SCAN+rVV10, 0.33 (29%) in optB88-vdW and 0.29 (25%) in RPBE. In rev-vdW-DF2, all of them were too strong. RPBE's error is mostly that of NH₃ and two alkanes, which it binds too weakly or not at all. In rev-vdW-DF2, 7 differences between them of over 0.2 eV (0.61 on average) were 25% off, and 100% had the right sign. So rev-vdW-DF2 missed our pass mark (0.2 eV and 25%, with differences under 50% off and 85% right in sign). Trends between faces are barely tested. No measured case had a halogen, a precursor or a large ligand, or was on Mo or a compound.", "In all 26 whole reactions that were checked against tabulated enthalpies (of metal halides, carbonyls and RuO₄), all four methods put the way from the gaseous precursor to the film too far uphill, by a mean 1.6 to 1.9 eV a molecule (47% to 57% of the mean size). Their spread doesn't show this error, and how it's shared among the steps is unknown.", "A random 75 early fragments were searched again, about three times as hard and from another seed. In rev-vdW-DF2 that found a state over 0.1 eV lower (3% of a mean formation energy) in 6 of them, by at most 0.8 eV. The larger ones among them had had about 50 to 65 starts on PET-MAD, where later ones have 112."], "first_starts_that_became_something_else_on_PET-MAD": {"Al(Cp)* + I*": 79}, "formation_energy_eV": {"reaction": "Al(solid) + 5 CH4(g) + HI(g) → AlCpI* + 8 H2(g)", "rev-vdW-DF2": 2.2, "r²SCAN+rVV10": 2.57, "optB88-vdW": 2.22, "RPBE": 4.36, "range": "2.16 eV, 76% of their mean size (0.37 eV without RPBE)", "signs": "agree"}, "in_rev-vdW-DF2": {"bonded": "Al to 2 Al and 2 Rh; C to 1 Rh (×4); C to 1 Al", "bonds_to_the_slab_Å": {"Al1–Rh(s)": [2.5, 2.5], "Al1–Al(s)": [2.58, 3.09], "C2–Rh(s)": [2.28], "C4–Rh(s)": [2.26], "C6–Rh(s)": [2.26], "C8–Rh(s)": [2.28], "C10–Al(s)": [2.35]}, "own_bonds_Å": {"C2–C4": 1.43, "C4–C6": 1.48, "C6–C8": 1.43, "Al1–C10": 2.21, "C2–C10": 1.51, "C8–C10": 1.51, "Al1–I12": 2.53}, "bader_charge_e": 0.17, "bader_charges_e": {"Al1": 1.84, "C2": -0.12, "C4": -0.14, "C6": -0.14, "C8": -0.12, "C10": -0.67, "I12": -0.72}, "work_function_eV": {"clean": 5.05, "with_it": 4.76}, "d_band_centre_of_the_bonded_atoms_when_clean_eV": -1.61, "largest_move_of_a_slab_atom_Å": 0.15, "wavenumbers_cm-1": "20 31 98 131 141 150 211 214 252 318 335 420 529 565 749 753 801 804 852 906 912 948 948 971 1032 1040 1147 1221 1290 1318 1358 2859 3073 3076 3085 3092", "poses_and_their_eV_above_it_on_the_structures_mesh": [["Al to 2 Al and 2 Rh; C to 1 Rh (×4); C to 1 Al", 0.0], ["Al to 2 Al and 2 Rh; C to 1 Rh", 0.31], ["C to 1 Rh (×4); C to 1 Al; I to 1 Rh", 2.14], ["C to 1 Rh (×3); I to 1 Rh", 2.26]], "structure_Å": "Al1 0.00 0.00 1.81; C2 3.21 -0.81 2.07; H3 3.54 0.14 2.50; C4 4.06 -1.96 2.03; H5 5.07 -1.97 2.44; C6 3.21 -3.17 2.03; H7 3.56 -4.12 2.44; C8 1.84 -2.75 2.07; H9 1.06 -3.39 2.50; C10 1.77 -1.25 2.25; H11 1.46 -1.03 3.29; I12 -0.93 0.66 4.07; Al(s) -2.04 1.44 -0.01; Al(s) 1.45 -1.02 -0.07; Rh(s) 0.55 1.42 -0.17; Rh(s) -1.16 -0.99 -0.17; Rh(s) 4.02 -1.05 -0.04; Rh(s) 2.33 -3.44 -0.04"}, "doubts": ["Some of these results are doubtful; see the notes after them."], "notes_on_the_results": {"doubts": ["It has a ring that lies on the slab, and holds its Al by only one carbon, so it's well on the way to splitting.", "In DFT 2 of its 6 starts didn't stay whole, and the lowest of those became Al(Cp)* + I*, so this minimum may be a high and short-lived one, whose energy is no guide to how strongly the face binds it."]}, "run_times": ["a search for a fragment's poses with the learned potential PET-MAD (76 atoms): 498 s on 16 vCPUs (AMD EPYC).", "relaxations with a learned potential, and not DFT (76 atoms): 22 s on one shared H100.", "rev-vdW-DF2 relaxation of a slab, 7 runs (64 to 76 atoms): 21 to 697 s each on 16 vCPUs (AMD EPYC, Intel Xeon).", "rev-vdW-DF2 single point on a slab, with a search for lower electronic states, 3 runs (64 to 76 atoms): 12 to 319 s each on 16 vCPUs (AMD EPYC, Intel Xeon).", "r²SCAN+rVV10 single point on a slab, with a search for lower electronic states, 2 runs (64 to 76 atoms): 72 to 315 s each on 16 vCPUs (AMD EPYC, Intel Xeon).", "optB88-vdW single point on a slab, with a search for lower electronic states, 2 runs (64 to 76 atoms): 21 to 124 s each on 16 vCPUs (AMD EPYC, Intel Xeon).", "RPBE single point on a slab, with a search for lower electronic states, 2 runs (64 to 76 atoms): 18 to 28 s each on 16 vCPUs (AMD EPYC).", "rev-vdW-DF2 force constants of an adsorbate by finite differences in the DFT code, 2 runs (76 atoms): 858 to 1,030 s each on 16 vCPUs (Intel Xeon)."]}